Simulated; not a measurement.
{"formula": "Mg2VBr6", "space_group": "C2/m", "property": "magnetic ground state among collinear orders", "method": {"name": "r²SCAN+U+rVV10 (U = 1 eV on V)", "program": "dft", "known_error": "On oxides and halides with a U in our tests, it told rightly whether a magnet has a net moment or is an antiferromagnet in 158 of 184, missed measured ordered moments by 0.3 μB on average, and gave an order to 10 of 11 that really have none. Its competing phases and elements may have used any of our builds. Put on one zero, their energies agreed within 0.13 meV per atom in nine of ten, but about one magnetic run in fifty ended in another state."}, "notes": ["The moments are spins alone, and a site's is that within a sphere whose radius is about 0.4 of its atom's shortest bond.", "In our tests on five chlorides and bromides, the gap in r²SCAN with a U was up to 1.5 eV too narrow."], "caution": "Some of these results are doubtful; see the notes after them.", "structure": {"cell": {"a": 16.679, "b": 3.806, "c": 7.66, "beta": 103.52}, "sites": [["Mg", "4i", 0.3336, 0, 0.6671], ["V", "2a", 0, 0, 0], ["Br", "4i", 0.1634, 0, 0.0879], ["Br", "4i", 0.1689, 0, 0.5779], ["Br", "4i", 0.498, 0, 0.7573]], "relaxed_in": "r²SCAN+U+rVV10 (U = 1 eV on V)", "starting_structure": "a calculated one from the Alexandria database"}, "values": {"magnetic_order": "antiferromagnetic", "kind_of_order_is_decided_in_this_method": true, "net_moment_μB_per_formula_unit": 0.0, "site_moments_μB": {"V": [2.58, -2.58]}, "list_of_orders": [{"order": "the ground state's order (spins opposed in all of the V–V pairs at 3.82 Å, all at 7.65 Å and half at 8.54 Å)", "energy_meV_per_magnetic_atom": -5.0}, {"order": "spins opposed in all of the V–V pairs at 3.82 Å, half at 7.65 Å and half at 8.54 Å", "energy_meV_per_magnetic_atom": -4.9}, {"order": "spins opposed in all of the V–V pairs at 3.82 Å, none at 7.65 Å and half at 8.54 Å", "energy_meV_per_magnetic_atom": -4.9}, {"order": "spins opposed in none of the V–V pairs at 3.82 Å, all at 7.65 Å and none at 8.54 Å", "energy_meV_per_magnetic_atom": -0.1}, {"order": "parallel spins", "energy_meV_per_magnetic_atom": 0}]}, "ground_state": {"method": "r²SCAN+U+rVV10", "program": "dft", "energy_above_hull_meV_per_atom": 0}, "notes_on_the_results": {"notes": ["By their coarse meshes of k-points, the list's energies can be several meV off.", "Spins are opposed in all of the V–V pairs at 3.81 Å. The spins form alternating (1 1 −1) layers, 3.4 Å apart.", "This is the lowest state found from 12 collinear starts. The list's distances and energies, per V, are from rougher runs with fewer k-points, on the structure relaxed from parallel spins. With the two compared states relaxed and with the full k-points, this state lies 6.1 meV per V below parallel spins. The list leaves out further states, from 0.0 up."]}}